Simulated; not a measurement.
{"material": "amorphous SiO₂/largely crystalline HfO₂ with an oxide layer of 50% B and 50% P", "family": "dipole layers between amorphous silica and largely crystalline hafnia", "design": {"dopant": "P", "codopant": "B", "share": 50}, "added_cations_1e14_per_cm2": {"B": 3.63, "P": 3.63}, "method": "Learned potentials made this structure. NEP89 quenched the two films, and PET-MAD relaxed them, and then, with every mass set to 25 u, melted the middle of the stack at 5000 K, held it at 3200 K for 4.5 ps, cooled it to 1400 K in 9 ps and then to 100 K, and relaxed it. r²SCAN at 500 eV (PAW, Γ point, dipole correction) then relaxed it for up to 12 steps, towards 0.12 eV/Å. Atoms tagged 0 stayed where the potentials put them, and those tagged 2 moved as one body. The undoped stacks' and crystalline oxides' values were calculated beforehand in the DFT code, with the same PAW files. A threshold shift is the vacuum step of a blank, which is the same stack with a layer of HfO₂, less this stack's. In trials with P alone, no chain of bonds joined the silica to the hafnia in 3 of 16 cells. The shift of such a cell is that of two separate faces with the oxide between them, and not of a bonded gate stack.", "check_against_measurements": "This method missed its check: for six elements, differences between mean shifts were 0.32 V off, where 0.25 was allowed and predicting no change gives 0.44. That supports a large change's direction, and not its size. The other quantities are unchecked. No measured shift was compared for B. No measured shift was compared for P.", "limits": "There is no silicon channel, gate metal or fixed charge, and the layer was put at the interface by hand. The potentials have no explicit long-range electrostatics. PET-MAD's energies favour large dipoles more than r²SCAN's do, so it probably exaggerates differences between layers. The slab's free faces can set its gap. The melt's height is fixed by an assumed volume for each oxide, which the added thickness mostly repeats.", "note": "This is one small glass. Its step scatters from glass to glass by 0.6 to 1.2 V, depending on the layer, so only the mean of many is a prediction. A state's shares are as the DFT code divides it among the atoms, and another division would give other shares.", "zero_of_the_shifts": "The blank only adds HfO₂ to HfO₂, which should shift nothing, yet its vacuum step lies 0.26 ± 0.05 V from that of the stack with no layer, for an unknown cause. So the zero of these shifts is unsure by about that much, and those from the blank were mostly more negative than the measured ones.", "threshold_shift_of_all_cells_V": {"mean": -0.343, "standard_error": 0.113, "cells": 126, "mean_from_the_stack_with_no_layer": -0.078}, "r2SCAN": {"vacuum_step_hafnia_less_silica_eV": -1.751, "slab_gap_eV": 4.349, "highest_filled_state_shares": {"O": 0.94, "Si": 0.0, "Hf": 0.01, "P": 0.05, "B": 0.0}, "lowest_empty_state_shares": {"O": 0.4, "Si": 0.0, "Hf": 0.6, "P": 0.0, "B": 0.0}, "threshold_shift_V": 0.521, "largest_force_left_eV_per_angstrom": 2.178, "dopants": {"B": {"effective_coordination_number": 2.96, "oxygen_bond_angstrom": 1.364, "share_of_its_oxygens_on_Si": 0.45, "share_of_its_oxygens_on_Hf": 0.27}, "P": {"effective_coordination_number": 3.87, "oxygen_bond_angstrom": 1.534, "share_of_its_oxygens_on_Si": 0.14, "share_of_its_oxygens_on_Hf": 0.43}}, "Si_O_Si_bridges": 44, "oxygens_on_one_Si": 8, "O_O_bonds": 0}, "structure_from_the_learned_potentials": {"cell_angstrom": [10.5, 10.5, 30.0], "elements": "O Si O O Si Si O O O O O Si O Si O Si O O Si O O O O Si Si O Si O Si O Si O O O Si Si O O Si O O O Si O Si O Si Si Si O O O Si Si O O O Si O O O O O O O Si O O O O O O O O O Hf Hf O O O O O O O O Hf O O O O O O O Hf O O O O O O Hf Hf O O O O Hf O Hf Hf O O O Hf Hf O O O O Hf O O O Hf O Hf O O O Hf Hf Hf O Hf O Hf O Hf Hf Hf Hf O O Hf P O O P O O B O O B B O P O O P B O O O O O O O", "tags": "100000110010011000101101101111001010101110010001001100001110001000001010212211122222122112221212211112211111122111121221112122222222221111221111111111111111111111111111", "positions_angstrom": [[8.485, 9.084, 9.843], [5.124, 1.172, 6.447], [5.323, 3.706, 8.785], [8.865, 1.651, 6.15], [7.66, 2.62, 6.669], [10.136, 1.412, 7.12], [8.169, 0.369, 12.989], [3.874, 0.443, 10.595], [8.237, 4.099, 6.416], [4.528, 6.225, 8.791], [0.249, 0.46, 12.606], [8.641, 9.618, 8.277], [7.549, 8.554, 5.425], [4.892, 1.354, 11.433], [4.185, 2.75, 11.872], [0.167, 6.698, 8.811], [8.772, 8.165, 7.575], [3.753, 8.69, 9.252], [2.904, 10.059, 9.665], [9.89, 0.076, 7.998], [1.981, 3.914, 13.625], [5.542, 0.484, 12.616], [0.75, 8.021, 8.015], [9.478, 5.571, 11.116], [0.507, 0.8, 11.047], [2.434, 0.303, 8.31], [7.555, 8.023, 10.723], [8.126, 6.504, 11.098], [2.902, 5.305, 13.55], [3.306, 4.206, 10.138], [5.025, 7.752, 8.835], [9.002, 6.321, 5.606], [6.151, 1.771, 10.486], [10.246, 2.674, 8.148], [9.597, 0.002, 13.66], [6.013, 2.256, 8.982], [1.092, 2.319, 10.612], [3.163, 4.462, 7.387], [10.166, 2.713, 9.812], [4.23, 7.865, 13.179], [7.078, 8.736, 12.082], [3.552, 1.296, 6.066], [1.809, 5.321, 7.085], [1.204, 8.536, 15.174], [9.44, 5.14, 6.635], [1.423, 5.681, 8.638], [2.34, 0.419, 6.701], [0.589, 4.822, 13.712], [8.935, 7.883, 5.966], [7.305, 10.165, 7.552], [1.464, 10.083, 10.488], [9.705, 0.809, 15.05], [4.047, 4.688, 8.779], [1.264, 8.144, 6.466], [5.156, 1.198, 8.085], [0.493, 4.634, 6.365], [6.218, 7.817, 9.872], [6.792, 10.027, 13.006], [9.498, 4.125, 10.305], [9.471, 5.82, 8.112], [0.996, 1.225, 6.295], [10.416, 8.448, 5.562], [1.502, 6.195, 13.684], [2.024, 6.709, 6.219], [6.22, 2.295, 5.957], [6.49, 9.203, 6.504], [7.465, 2.416, 8.273], [5.609, 8.139, 7.359], [10.469, 6.677, 10.411], [2.268, 9.375, 6.178], [9.545, 1.261, 10.348], [5.518, 10.246, 5.769], [4.418, 5.135, 24.525], [0.007, 3.431, 19.189], [6.903, 10.384, 22.757], [8.378, 3.384, 24.144], [9.495, 7.03, 20.384], [5.589, 8.643, 20.984], [5.796, 7.409, 15.219], [1.653, 3.381, 22.758], [4.421, 8.633, 24.522], [6.9, 3.385, 22.762], [9.625, 3.393, 22.557], [4.421, 1.634, 24.522], [7.864, 2.09, 16.977], [5.788, 5.135, 23.052], [4.378, 10.386, 22.565], [1.198, 4.635, 17.178], [8.137, 0.085, 18.595], [1.653, 6.881, 22.761], [1.978, 1.629, 24.572], [9.673, 1.636, 24.51], [5.354, 1.589, 20.885], [0.54, 5.131, 23.044], [0.109, 0.08, 18.682], [7.232, 8.635, 24.573], [1.978, 5.129, 24.574], [0.305, 1.477, 20.922], [0.328, 8.88, 20.784], [5.62, 10.297, 18.924], [1.241, 1.747, 19.226], [0.543, 8.63, 23.041], [4.374, 6.886, 22.566], [5.574, 5.086, 20.954], [0.68, 6.919, 19.244], [2.517, 3.154, 19.752], [6.672, 1.574, 19.174], [2.582, 0.284, 19.662], [6.99, 8.646, 18.67], [0.543, 1.63, 23.041], [7.234, 1.633, 24.572], [8.159, 1.701, 20.62], [9.741, 7.144, 15.838], [9.333, 10.434, 20.424], [4.408, 3.561, 20.309], [1.978, 8.632, 24.572], [5.215, 2.85, 18.714], [6.902, 6.884, 22.762], [1.656, 10.382, 22.756], [1.442, 5.032, 19.256], [3.627, 8.371, 15.603], [7.714, 3.502, 18.87], [9.671, 5.136, 24.518], [9.085, 3.672, 20.539], [9.673, 8.633, 24.513], [8.379, 6.882, 24.145], [4.373, 3.389, 22.567], [9.626, 6.885, 22.556], [7.231, 5.134, 24.575], [3.124, 3.38, 24.151], [8.379, 10.382, 24.142], [5.79, 1.633, 23.05], [9.629, 10.385, 22.556], [3.125, 10.38, 24.148], [8.248, 8.676, 20.415], [9.402, 0.643, 16.959], [3.248, 8.366, 20.002], [4.691, 6.847, 20.349], [3.125, 6.88, 24.151], [5.791, 8.634, 23.05], [4.331, 10.18, 20.458], [8.335, 5.471, 20.454], [8.795, 7.524, 18.167], [1.605, 8.835, 19.022], [0.096, 3.808, 16.555], [9.658, 8.913, 14.072], [6.736, 4.404, 16.613], [4.394, 7.397, 14.55], [9.924, 5.066, 12.62], [2.053, 7.503, 17.375], [6.448, 8.639, 15.488], [6.496, 9.575, 14.522], [2.217, 9.845, 17.132], [3.75, 3.968, 11.404], [9.355, 7.821, 16.965], [6.949, 8.873, 16.697], [7.745, 3.633, 17.308], [5.802, 7.124, 18.796], [3.801, 5.063, 12.249], [2.242, 8.564, 16.3], [10.25, 8.385, 15.217], [9.205, 4.286, 17.077], [10.426, 4.08, 15.042], [3.327, 5.458, 19.745], [3.855, 5.927, 14.761], [9.756, 9.149, 16.616], [0.312, 2.305, 16.941], [0.334, 5.117, 20.97]]}, "structure_after_r2SCAN": {"cell_angstrom": [10.5, 10.5, 30.0], "elements": "O Si O O Si Si O O O O O Si O Si O Si O O Si O O O O Si Si O Si O Si O Si O O O Si Si O O Si O O O Si O Si O Si Si Si O O O Si Si O O O Si O O O O O O O Si O O O O O O O O O Hf Hf O O O O O O O O Hf O O O O O O O Hf O O O O O O Hf Hf O O O O Hf O Hf Hf O O O Hf Hf O O O O Hf O O O Hf O Hf O O O Hf Hf Hf O Hf O Hf O Hf Hf Hf Hf O O Hf P O O P O O B O O B B O P O O P B O O O O O O O", "tags": "100000110010011000101101101111001010101110010001001100001110001000001010212211122222122112221212211112211111122111121221112122222222221111221111111111111111111111111111", "positions_angstrom": [[8.485, 9.103, 9.837], [5.124, 1.172, 6.447], [5.323, 3.706, 8.785], [8.865, 1.651, 6.15], [7.66, 2.62, 6.669], [10.136, 1.412, 7.12], [8.155, 0.572, 12.966], [3.883, 0.484, 10.577], [8.237, 4.099, 6.416], [4.528, 6.225, 8.791], [0.256, 0.627, 12.662], [8.641, 9.618, 8.277], [7.549, 8.554, 5.425], [4.883, 1.396, 11.435], [4.182, 2.79, 11.898], [0.167, 6.698, 8.811], [8.772, 8.165, 7.575], [3.753, 8.69, 9.252], [2.908, 10.073, 9.673], [9.89, 0.076, 7.998], [1.952, 4.19, 13.808], [5.535, 0.528, 12.611], [0.75, 8.021, 8.015], [9.42, 5.601, 11.032], [0.524, 0.876, 11.077], [2.434, 0.303, 8.31], [7.541, 8.077, 10.722], [8.078, 6.536, 11.049], [2.914, 5.529, 13.556], [3.356, 4.302, 10.199], [5.025, 7.752, 8.835], [9.002, 6.321, 5.606], [6.148, 1.805, 10.494], [10.246, 2.674, 8.148], [9.558, 0.354, 13.734], [6.013, 2.256, 8.982], [1.091, 2.391, 10.608], [3.163, 4.462, 7.387], [10.158, 2.732, 9.803], [4.116, 8.352, 13.367], [7.16, 8.829, 12.091], [3.552, 1.296, 6.066], [1.809, 5.321, 7.085], [0.521, 8.199, 15.76], [9.44, 5.14, 6.635], [1.423, 5.681, 8.638], [2.34, 0.419, 6.701], [0.59, 5.121, 13.592], [8.935, 7.883, 5.966], [7.305, 10.165, 7.552], [1.478, 10.147, 10.536], [9.612, 1.282, 15.042], [4.047, 4.688, 8.779], [1.264, 8.144, 6.466], [5.156, 1.198, 8.085], [0.493, 4.634, 6.365], [6.178, 7.885, 9.912], [6.833, 10.135, 12.987], [9.448, 4.142, 10.254], [9.471, 5.82, 8.112], [0.996, 1.225, 6.295], [10.416, 8.448, 5.562], [1.53, 6.455, 13.344], [2.024, 6.709, 6.219], [6.22, 2.295, 5.957], [6.49, 9.203, 6.504], [7.465, 2.416, 8.273], [5.609, 8.139, 7.359], [10.435, 6.718, 10.39], [2.268, 9.375, 6.178], [9.557, 1.284, 10.36], [5.518, 10.246, 5.769], [3.702, 6.416, 24.463], [-0.536, 4.767, 19.082], [6.187, 11.665, 22.696], [7.662, 4.665, 24.083], [8.769, 8.111, 20.326], [4.896, 9.904, 20.892], [5.252, 8.073, 15.706], [0.937, 4.662, 22.697], [3.704, 9.914, 24.46], [6.184, 4.666, 22.7], [8.909, 4.674, 22.495], [3.705, 2.915, 24.46], [7.639, 2.975, 16.387], [5.072, 6.416, 22.99], [3.662, 11.667, 22.503], [0.765, 5.601, 17.067], [7.475, 1.298, 18.58], [0.937, 8.162, 22.699], [1.262, 2.91, 24.51], [8.957, 2.917, 24.449], [4.593, 2.833, 20.846], [-0.177, 6.412, 22.982], [-0.497, 1.248, 18.686], [6.516, 9.916, 24.511], [1.261, 6.41, 24.512], [-0.428, 2.814, 20.816], [-0.374, 10.099, 20.769], [4.903, 11.557, 18.888], [0.6, 3.024, 19.109], [-0.174, 9.911, 22.98], [3.658, 8.167, 22.505], [4.891, 6.406, 20.917], [-0.115, 8.195, 19.009], [1.998, 4.344, 19.431], [5.979, 2.799, 19.201], [1.906, 1.486, 19.477], [6.215, 9.836, 18.76], [-0.173, 2.911, 22.979], [6.517, 2.914, 24.51], [7.418, 2.917, 20.672], [8.8, 7.953, 16.1], [8.63, 11.649, 20.376], [3.75, 4.839, 20.312], [1.262, 9.913, 24.511], [4.772, 4.279, 18.788], [6.186, 8.165, 22.701], [0.939, 11.662, 22.694], [0.866, 6.346, 19.098], [2.9, 8.615, 15.575], [7.393, 4.213, 18.497], [8.955, 6.417, 24.456], [8.497, 4.785, 20.414], [8.957, 9.914, 24.451], [7.663, 8.163, 24.084], [3.657, 4.67, 22.505], [8.909, 8.166, 22.495], [6.515, 6.415, 24.513], [2.407, 4.661, 24.089], [7.663, 11.663, 24.081], [5.074, 2.914, 22.989], [8.912, 11.666, 22.495], [2.409, 11.661, 24.086], [7.582, 9.871, 20.412], [8.908, 1.455, 16.89], [2.453, 9.633, 20.12], [3.879, 8.091, 20.335], [2.409, 8.161, 24.089], [5.075, 9.915, 22.988], [3.592, 11.432, 20.399], [7.628, 6.51, 20.354], [7.836, 8.431, 18.31], [0.835, 10.053, 19.073], [-0.277, 4.699, 16.476], [9.596, 9.292, 14.264], [6.308, 5.169, 16.332], [4.057, 7.84, 14.731], [9.919, 5.147, 12.509], [2.037, 7.792, 17.802], [6.052, 9.269, 15.662], [6.612, 9.683, 14.5], [1.522, 10.078, 17.085], [3.789, 4.031, 11.462], [8.544, 8.759, 17.18], [6.288, 9.961, 16.766], [7.382, 4.406, 16.93], [4.891, 8.422, 18.728], [3.87, 5.102, 12.352], [1.73, 8.662, 16.588], [9.744, 8.551, 15.366], [8.792, 5.196, 16.76], [10.246, 4.754, 14.949], [2.524, 6.612, 20.119], [3.714, 6.303, 14.79], [9.125, 9.979, 17.066], [-0.114, 3.227, 16.993], [-0.354, 6.47, 20.858]]}, "run_times": ["melt and quench of 2 cells with the learned potential PET-MAD, 64 runs (168 atoms): 2,124 to 6,098 s each on 4 vCPUs (AMD EPYC, Intel Xeon).", "r²SCAN relaxation, 128 runs (168 atoms): 118 to 1,279 s each on 16 vCPUs (AMD EPYC, Intel Xeon).", "HSE06 single point, 4 runs (168 atoms): 417 to 1,063 s each on 16 vCPUs (AMD EPYC, Intel Xeon)."]}